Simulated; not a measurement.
{"formula": "TiFeCoAl", "space_group": "F-43m", "property": "Seebeck coefficient against doping and temperature", "of": {"carriers": "holes"}, "method": {"name": "Boltzmann equation at a constant relaxation time, on r²SCAN's bands with spin–orbit coupling", "program": "The DFT code and BoltzTraP2 26.3.1", "known_error": "In our tests on 18 doped crystals with gaps under 1 eV in r²SCAN, it missed 76 measured coefficients by 24 μV/K in the median, and nine in ten by under 100."}, "notes": ["BoltzTraP2 interpolated the bands from 191 k-points that symmetry leaves distinct, and misses further points near the edges by about 2 meV.", "In an intermetallic compound of a transition metal, HSE06 can make the gap far too wide.", "The undoped values hang on the gap, and the coefficient above all on the assumption that electrons and holes have the same relaxation time. At 300 K they hold only for a perfect crystal, since a real one's defects can outnumber so few carriers.", "Each mass is that of one parabolic band with as many holes and the same conductivity or Seebeck coefficient. Those are of the holes alone, and count the undoped crystal's own among them.", "While one sign of carrier conducts, the coefficient depends on how the relaxation time changes with energy, and not on its length. The second set of values has scattering in proportion to the density of states, which in doped crystals missed measurements by more, nearly always falling short, and sometimes had the wrong sign.", "Doping only moves the Fermi level in the static crystal's bands, which is crude at 10²¹ per cm³. Phonon drag and polarons are left out, and whether the crystal can be so doped or so heated isn't calculated.", "The remaining notes are on the crystal's structure and ground state.", "In an intermetallic compound, boride, carbide or silicide of a transition metal, the gap in r²SCAN can be too wide as well as too narrow."], "caution": "Some of these results are doubtful; see the notes after them.", "structure": {"cell": {"a": 5.761}, "sites": [["Ti", "4a", 0, 0, 0], ["Fe", "4c", 0.25, 0.25, 0.25], ["Co", "4d", 0.75, 0.75, 0.75], ["Al", "4b", 0.5, 0.5, 0.5]], "relaxed_in": "r²SCAN", "starting_structure": "a calculated one from the Materials Project"}, "values": {"net_doping_per_cm3": [1e+18, 1e+19, 1e+20, 1e+21], "seebeck_coefficient_microvolt_per_K": {"300 K": [525, 329, 146, 39], "600 K": [92, 286, 225, 85], "900 K": [37, 70, 217, 139]}, "seebeck_coefficient_with_scattering_by_density_of_states_microvolt_per_K": {"300 K": [451, 262, 101, 9], "600 K": [339, 323, 167, 23], "900 K": [228, 229, 198, 50]}, "conductivity_over_relaxation_time_1e18_per_ohm_m_s": {"300 K": [0.051, 0.51, 4.9, 33], "600 K": [0.39, 0.6, 4.3, 31], "900 K": [2.4, 2.5, 4.3, 27]}, "undoped_seebeck_coefficient_microvolt_per_K": {"300 K": 99, "600 K": 53, "900 K": 34}, "undoped_seebeck_coefficient_with_scattering_by_density_of_states_microvolt_per_K": {"300 K": 643, "600 K": 336, "900 K": 227}, "undoped_conductivity_over_relaxation_time_1e18_per_ohm_m_s": {"300 K": 0.0025, "600 K": 0.38, "900 K": 2.4}, "undoped_carriers_of_each_sign_per_cm3": {"300 K": 2.9e+16, "600 K": 5.4e+18, "900 K": 4.2e+19}, "fermi_level_below_the_valence_band_top_eV": {"300 K": [-0.08, -0.02, 0.06, 0.24], "600 K": [-0.14, -0.1, 0.02, 0.23], "900 K": [-0.12, -0.11, -0.04, 0.18]}, "conductivity_mass_in_electron_masses": {"300 K": [0.56, 0.56, 0.58, 0.84], "600 K": [0.64, 0.64, 0.66, 0.9], "900 K": [0.79, 0.79, 0.81, 1.0]}, "seebeck_mass_in_electron_masses": {"300 K": [1.3, 1.3, 1.3, 1.3], "600 K": [1.3, 1.3, 1.3, 1.5], "900 K": [1.5, 1.5, 1.5, 1.8]}, "highest_power_factor_over_relaxation_time_1e10_W_per_m_K2_s": {"300 K": 10, "600 K": 25, "900 K": 52}, "doping_at_that_power_factor_per_cm3": {"300 K": 1e+20, "600 K": 3e+20, "900 K": 1e+21}, "seebeck_coefficient_at_that_power_factor_microvolt_per_K": {"300 K": 149, "600 K": 148, "900 K": 139}, "gap_of_these_bands_eV": 0.42}, "ground_state": {"method": "r²SCAN", "program": "dft", "energy_above_hull_meV_per_atom": 0, "magnetic_order": "none"}, "notes_on_the_results": {"notes": ["The undoped crystal's own electrons and holes change the coefficient by 10 μV/K or more up to 10¹⁹ per cm³ at 600 K and up to 10²⁰ at 900 K, and the second set's often at heavier doping and lower temperature too. Those values hang on the gap, and on giving electrons and holes the same relaxation time. HSE06 gives these bands a gap of 1.43 eV.", "The bands have a gap of 0.42 eV, against a gap of 0.43 eV without spin–orbit coupling.", "Within 0.3 eV of their top, the valence bands have maxima at Γ (one valley) and at Γ (one valley, shared by 2 bands, 0.01 eV lower).", "The highest power factor is sought among the dopings of 10¹⁷ to 10²¹ per cm³ that give the coefficient the carriers' own sign, and leave the Fermi level within 0.5 eV of the gap. At 900 K it is still rising at one of those limits."]}, "run_times": {"this_property": ["r²SCAN+SOC single point with band energies, 3 runs (4 atoms, 7×7×7 k-mesh): from 8 s (bands at 35 k-points) to 15 s (bands at 95 k-points) on 4 vCPUs (AMD EPYC), summing to 34 s.", "BoltzTraP2, band interpolation and Boltzmann transport (4 atoms, 18 bands, 191 irreducible k-points): 27 s on 4 vCPUs (Intel Xeon).", "BoltzTraP2, band interpolation and search for valleys (4 atoms, 18 bands, 191 irreducible k-points): 9 s on 4 vCPUs (Intel Xeon).", "Together these used 4.7 vCPU-minutes."]}}